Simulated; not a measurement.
{"formula": "Rb2MoOF5", "space_group": "I4mm", "property": "magnetic ordering temperature, exchange couplings and magnons", "method": {"name": "r²SCAN+U (U = 2.7 eV on Mo) fit to collinear orders' energies, with a classical Monte Carlo", "program": "The DFT code and UppASD 6.0.2", "known_error": "On oxides and fluorides with a U it was mostly too low, and came within a quarter of the measured ordering temperature for 7 of 9 in our first test but only 1 of 11 in a second, where it gave 0.1 to 2 times the measured one, and it was far too high for a ferromagnetic iodide."}, "notes": ["These values belong to the calculated collinear order, which may well not be the real one, and another order would have others.", "The couplings are from the energies of collinear orders, with the relaxed crystal held. 14 runs were made, in cells of up to 36 atoms. The k-meshes have 16 to 36 points.", "The model leaves out anisotropy, which can hold a collinear order against a small gain.", "The Curie–Weiss temperature is much rougher than an ordering temperature, and can have the wrong sign where couplings compete.", "A coupling's neighbours are the number of such pairs that an atom of its first site has, on average.", "With the same couplings, quantum spins S would have mean-field and Curie–Weiss temperatures (S + 1)/S times as large as these classical ones.", "With a U the couplings and magnons may still be too strong. Classical spins order too low, which can hide that in the temperature.", "The remaining notes are on the crystal's structure and ground state.", "The gap in r²SCAN+U may be too narrow, but a U on Mo or W can also open a gap in a crystal that is really a metal.", "r²SCAN+U can choose the wrong magnetic order, or give one to a crystal that really has none.", "A U can give moments to a compound with one d electron that really has none, as it does the metal SrVO₃, and VO₂, whose ions really pair."], "caution": "Some of these results are doubtful; see the notes after them.", "structure": {"cell": {"a": 6.184, "c": 8.603}, "sites": [["Rb", "4b", 0, 0.5, 0], ["Mo", "2a", 0, 0, 0.239], ["O", "2a", 0, 0, 0.0411], ["F", "2a", 0, 0, 0.4727], ["F", "8c", 0.2234, 0.2234, 0.2637]], "relaxed_in": "r²SCAN+U (U = 2.7 eV on Mo)", "starting_structure": "a calculated one from the Alexandria database"}, "values": {"curie_temperature_K": null, "mean_field_temperature_K": null, "curie_weiss_temperature_K": -0.51, "model_keeps_the_order": false, "magnon_bandwidth_meV": null, "mean_spins_with_what_they_induce_μB": {"Mo": 1.0}, "chief_couplings": [{"pair": "Mo–Mo", "distance_Å": 6.13, "neighbours": 8, "J_meV": 0.0}, {"pair": "Mo–Mo", "distance_Å": 6.18, "neighbours": 4, "J_meV": -0.04}]}, "ground_state": {"method": "r²SCAN+U", "program": "dft", "energy_above_hull_meV_per_atom": 4, "magnetic_order": "ferromagnetic", "kind_of_order_is_decided_in_this_method": false}, "notes_on_the_results": {"notes": ["They are fitted to E = −Σ J e·e over pairs of unit vectors, so a positive J favours parallel spins. There are 4 couplings, out to 8.7 Å, which take in those of longer bonds. Of the couplings, 2 are too small to tell from none, and taken as none. The fit misses the energies by 0.00 meV per spin, where those energies span 0.16 meV per spin. One of the orders lies 0.14 meV per spin below the calculated order.", "All of one atom's couplings add up to: Mo −0.13 meV.", "Cooled in UppASD, the model ends in a spiral or canted state, 0.14 meV per spin below this order. In that state the Mo–Mo pairs at 6.13 Å that are parallel in this order have a mean cosine of 0.00, and the Mo–Mo pairs at 6.18 Å that are parallel in this order have a mean cosine of −1.00.", "In a classical Monte Carlo (UppASD) the cooled state orders at 0.25 K, against 0.58 K in mean field. Since that state isn't the collinear order that was calculated, neither of its temperatures is given as a value. In one direction its order has next to no stiffness, since its layers or chains are hardly coupled or since couplings cancel, and a lone layer or chain of such spins never quite orders. So the Monte Carlo's figure is only an estimate: the temperature at which the order spreads across the finite sample that was simulated, or across one of its layers. Whether and where the real crystal orders would depend on its anisotropy and on quantum fluctuations, which are left out.", "The remaining notes are on the crystal's structure and ground state.", "The magnetic order is undecided, since the lowest states are too close to rank with confidence.", "The gap depends on the order: in r²SCAN+U and on the same k-points, another state, with opposed spins and no net moment, has a gap that is 0.09 eV wider."]}, "run_times": {"this_property": ["r²SCAN+U single point, 10 runs (spin-polarised): from 18 s (18 atoms, 32 k-points) to 61 s (36 atoms, 16 k-points) on 4 vCPUs (Intel Xeon), summing to 6.5 min.", "r²SCAN+U single point, 4 runs (36 atoms, spin-polarised): from 10 s to 14 s (both of those: 16 k-points) on 16 vCPUs, summing to 51 s.", "UppASD, classical Heisenberg Monte Carlo temperature scan with the model's ground state (1 spin and 6 couplings per cell, supercells of some thousands of spins): 66 s on 16 vCPUs (AMD EPYC).", "Together these used 57 vCPU-minutes."]}}